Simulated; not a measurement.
{"formula": "MgMoO4", "space_group": "P2/c", "property": "point defect", "of": {"defect": "interstitial Mg"}, "method": {"name": "DD-RSH-CAM supercell at one k-point, with the atoms held where r²SCAN left them after a search in PBEsol, and corrected for its size", "program": "VASP 6.6.1, with our DFT code for the band gap and the permittivities, and pydefect 0.10.1 for the correction", "known_error": "This sort of defect wasn't checked systematically, but donors' levels deeper than 0.1 eV were 0.4 eV from measured ones on average, and anion vacancies' 0.2 eV."}, "notes": ["Charges from +2 to 0 were calculated, in a supercell of 96 atoms whose images lie 11.0 Å apart. There, at one mean-value k-point, away from Γ, VASP relaxed eight defect structures with PBEsol, and then, with r²SCAN, the best at each charge that the defect held. A relaxation stops, often at its first step in the second functional, once it is predicted to gain under 4 meV more in the first or 8 meV in the second, and that gain is counted. One that runs out of steps may have up to 50 meV left. The size correction (after Kumagai and Oba) uses a static permittivity of 11.3 to 19.8 by axis.", "VASP then ran DD-RSH-CAM on four of the defect's structures and on the perfect cell, with the atoms held. Those are the states that were stable in r²SCAN or might become so, and the hybrid hasn't tested any other charge. The valence-band top is the perfect cell's highest level, moved by r²SCAN's step from its k-point to the true top, and the gap of 5.1 eV is DD-RSH-CAM's by our DFT code. DD-RSH-CAM's share of exact exchange falls from 100% at short range to 22% at long range, which is the inverse of the crystal's electronic permittivity, and is half way between at 0.3 Å. Where a band edge is made of d levels whose shell isn't full, DD-RSH-CAM's gap can be far too wide: by 1 to 3 eV in the monoxides from MnO to NiO (Liu et al., 2020, J. Phys.: Condens. Matter 32, 015502). In our tests it is 0.7 eV too wide in TiO₂, whose shell is empty, and in LiCoO₂, whose cobalt has no moment, it is 6.5 eV where HSE06 gives 4.2.", "Each charge's spin was chosen at a k-point that splits degenerate levels, and in PBEsol unless another came close there, so a higher one may be the true one. Only its likeliest places were calculated, so a lower one may have been missed. Only the nearest neighbours are listed, so longer bonds may be left out.", "The remaining notes are on the crystal's structure and ground state.", "The gap in r²SCAN is typically 20 to 30% too narrow, by our tests."], "caution": "Some of these results are doubtful; see the notes after them.", "values": {"host_band_gap_eV": 5.05, "stable_charges": [2, 1, 0], "further_charges_may_be_stable": true, "transition_levels": [{"charges": "+2/+1", "above_valence_band_eV": 3.59, "below_conduction_band_eV": 1.46}, {"charges": "+1/0", "above_valence_band_eV": 3.95, "below_conduction_band_eV": 1.1}]}, "structure": {"cell": {"a": 4.691, "b": 5.701, "c": 4.884, "beta": 89.98}, "sites": [["Mg", "2e", 0, 0.177, 0.25], ["Mo", "2f", 0.5, 0.6895, 0.25], ["O", "4g", 0.2438, 0.1217, 0.5975], ["O", "4g", 0.2836, 0.3931, 0.0591]], "relaxed_in": "r²SCAN", "starting_structure": "a calculated one from the Materials Cloud three-dimensional crystals database, as copied in the data set Massive Atomic Diversity"}, "ground_state": {"method": "r²SCAN", "program": "our DFT code", "energy_above_hull_meV_per_atom": 6, "magnetic_order": "none"}, "notes_on_the_results": {"notes": ["As the Fermi level rises through the gap, the defect's charge goes from +2 to +1, then 0. (+2/+1) lies 3.59 eV above the valence-band top and 1.46 eV below the conduction-band bottom. (+1/0) lies 3.95 eV above the valence-band top and 1.10 eV below the conduction-band bottom. No negative state was found to be stable in the gap.", "Counting from the valence-band top, the study from r²SCAN's energies, in HSE06's gap of 3.9 eV, has (+2/+1) at 2.78 eV; (+1/0) not settled. That puts (+2/+1) 1.16 eV below HSE06's conduction-band bottom. That study's energy at a charge of +1 isn't plain r²SCAN's, whose self-interaction tends to spread a carrier. The trapped electron's energy is taken from its orbital, as calculated in the same structure without that carrier.", "At a charge of +2, it has 6 O at 1.97 to 2.03 Å. At a charge of +1, with one unpaired electron and 79% of the atoms' spin on one Mo, it has 6 O at 1.97 to 2.04 Å. At a charge of 0, with two unpaired electrons and 78% of the atoms' spin on two Mo, it has 6 O at 2.00 Å.", "At a charge of 0, DD-RSH-CAM leaves a force of 1.1 eV/Å, net of any in the perfect cell, on an atom, so that state might gain up to some tenths of an eV by relaxing. With self-interaction taken out, the study in r²SCAN traps an electron 1.16 eV from the conduction-band bottom, at a charge of +1. Methods can differ by half an eV or more on such a carrier, even on one structure.", "No run was made at a negative charge, since the search stops where PBEsol shows no level of the defect's own for more electrons, so such a state isn't ruled out.", "The remaining notes are on the crystal's structure and ground state.", "The crystal lies 6 meV per atom above another structure of this formula, a measured one (COD 2300504) in space group C2/m."]}, "run_times": {"this_property": ["Our DFT code, r²SCAN DFPT permittivity and Born charges with their ground state (12 atoms, 108 k-points, further k-points of its own for the field's response): 8 s on 16 vCPUs (AMD EPYC).", "Our DFT code, RPA@r²SCAN dielectric matrix at one q-point with its ground state (12 atoms, 4 k-points, 1,172 empty bands, 150 eV screening cutoff): 23 s on 16 vCPUs (Intel Xeon).", "Our DFT code, DD-RSH-CAM single point (12 atoms, 72 k-points): 32 s on 16 vCPUs (AMD EPYC).", "Our DFT code, DD-RSH-CAM's screened stand-in single point with band energies (12 atoms, 72 k-points, bands at 5 k-points): 69 s on 16 vCPUs (AMD EPYC).", "Our DFT code, r²SCAN single point (12 atoms, 72 k-points): 7 s on 4 vCPUs (AMD EPYC).", "Our DFT code, HSE06 single point with band energies (12 atoms, 72 k-points, bands at 5 k-points): 58 s on 16 vCPUs (AMD EPYC).", "Our DFT code, r²SCAN single point with band energies (12 atoms, 160 k-points, bands at 4 k-points): 10 s on 4 vCPUs (AMD EPYC).", "Our DFT code, r²SCAN DFPT Γ-point phonons, permittivity and Born charges with their ground state (12 atoms, 108 k-points, further k-points of its own for the field's response): 21 s on 16 vCPUs (Intel Xeon).", "pydefect, finite-size charge corrections, 13 runs: 2 to 4 s each on 4 vCPUs, summing to 33 s.", "Its runs, timed or not, include those on the perfect crystal, and the semilocal search for the defect's structures."]}}